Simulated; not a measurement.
{"formula": "Ta2Ni3S8", "space_group": "Pbam", "property": "point defect", "of": {"defect": "Ni vacancy", "site": ["Ni", "2a", 0, 0, 0]}, "method": {"name": "r²SCAN supercell at one k-point, searched from several starting structures in PBEsol, corrected for its size, and set against HSE06's band edges", "program": "VASP 6.6.1, with our DFT code for the band edges and the permittivity, and pydefect 0.10.1 for the correction"}, "notes": ["At a charge of 0 or above, the vacancy's holes can bond the anions around it in many ways. So further starting structures brought those anions together, or moved one towards the empty site. The most promising new structures, if any, were also relaxed in r²SCAN, and count where it finds them clearly lower. A still lower one isn't ruled out.", "Only the nearest neighbours are listed, so longer bonds may be left out."], "caution": "Some of these results are doubtful; see the notes after them.", "structure": {"cell": {"a": 10.36, "b": 14.264, "c": 3.327}, "sites": [["Ni", "2a", 0, 0, 0], ["Ni", "4g", 0.1484, 0.2681, 0], ["Ta", "4h", 0.1888, 0.8742, 0.5], ["S", "4g", 0.015, 0.8455, 0], ["S", "4g", 0.2122, -0.0002, 0], ["S", "4h", 0.0788, 0.3604, 0.5], ["S", "4h", 0.2321, 0.7086, 0.5]], "relaxed_in": "r²SCAN", "starting_structure": "a measured one from the Crystallography Open Database"}, "values": {"host_band_gap_eV": 1.09, "stable_charges": null, "transition_levels": [{"charges": "0/-2", "above_valence_band_eV": null, "below_conduction_band_eV": null}], "formation_energy_with_fermi_level_at_valence_band_top_eV": {"0": 1.89, "-2": 3.17}, "formation_energy_with_fermi_level_in_mid_gap_eV": 1.89, "growth_for_these_energies": {"favours_the_defect": "most", "chemical_potentials_from_elements_at_0_K_eV": {"Ni": -1.23}, "in_equilibrium_with": ["solid NiS₂ from the Materials Project", "solid TaS₃"]}, "opposite_growth": {"chemical_potentials_from_elements_at_0_K_eV": {"Ni": -0.19}, "in_equilibrium_with": ["solid Ta₂NiS₅ from the Materials Project", "solid Ni₃S₂ from the Materials Project"], "adds_to_formation_energy_eV": 1.05}}, "ground_state": {"method": "r²SCAN", "program": "our DFT code", "energy_above_hull_meV_per_atom": 0, "magnetic_order": "none"}, "notes_on_the_results": {"notes": ["Charges from +2 to −2 were calculated, in a supercell of 78 atoms whose images lie 10.0 Å apart. There, at one mean-value k-point, away from Γ, VASP relaxed 26 defect structures with PBEsol, and then, with r²SCAN, the best at each charge that the defect held. A relaxation stops, often at its first step in the second functional, once it is predicted to gain under 4 meV more in the first or 8 meV in the second, and that gain is counted. One that runs out of steps may have up to 50 meV left. The size correction (after Kumagai and Oba) uses a static permittivity of 12.1 to 17.7 by axis. Of two sites it is on the one that is lowest at a charge of −2, by 0.70 eV in PBEsol. Its other charges were started only there, and on another site its levels may differ.", "Aligned by the mean electrostatic potential, HSE06's valence-band top lies 0.41 eV below r²SCAN's, and its conduction-band bottom 0.04 eV below r²SCAN's, whose gap is 0.72 eV with the supercell's settings. These values leave out spin–orbit coupling, which hardly changes the ground state's gap. Unless it is said below, a deep level stays put while those edges move, so its depth changes by that edge's shift.", "It isn't known whether the defect can turn positive.", "At a charge of −2, its 4 nearest S (at first 2.20 Å away) move about 0.1 Å outwards. At a charge of 0, one S atom nearby moves 1.4 Å towards the site, and then has 1 S at 2.19 Å and 2 Ta at 2.48 Å.", "The following capture's numbers are only for information, and aren't settled, since the energy of one of its two charges isn't. At a charge of −1 the defect can capture an electron from the conduction-band bottom, which frees 0.56 eV. The atoms then move, by 1.4 amu^½ Å in mass-weighted distance, and give 0.07 eV to phonons, so the emission peaks at 0.49 eV. They relax too little within the cell for the phonons' energy to be told from noise, but by a classical estimate the band is 0.14 eV wide at half its height at 300 K. As it came, that energy is 22 meV, for a Huang–Rhys factor of 3.2, which is only for information. The two states' parabolas cross 0.84 eV up, which is the classical barrier to capture without light. Any error in HSE06's gap passes into these energies. This capture is at the level (−1/−2), 0.53 eV above the valence-band top and 0.56 eV below the conduction-band bottom. That isn't among the levels above, since the state at a charge of −1 seems to miss being stable by 0.11 eV (which isn't settled) where it comes nearest. In that state, with one unpaired electron and 60% of the atoms' spin on four S, its 4 nearest S (at first 2.20 Å away) move about 0.05 Å outwards.", "This method gives each carrier all of its band edge's move from r²SCAN to HSE06, or none of it, though a carrier may really take a part. Carriers in a wide orbital are given all of it, which raises the calculated state by 0.8 eV at a charge of +1 and 0.4 eV at −1, and may be too much. So the energy at a charge of +1 or −1 turns on that, and isn't settled. That leaves the list of stable charges and the level (0/−2) unsettled.", "These further numbers aren't settled. A state at a charge of +2 isn't counted, since a carrier is too loosely held for this method to be trusted on its energy. If it is counted, then by r²SCAN's own states, at +2, +1, 0, −1 and −2, (+2/0) lies 0.02 eV above the valence-band top. A carrier in a wide orbital is counted from its band edge there, and moves with it from r²SCAN to HSE06. The energy of so spread a hole depends on the cell. At its one k-point, the perfect crystal's highest filled level lies 0.06 eV below the valence-band top.", "These numbers aren't settled, and are only for information. The charges that came out stable are 0 and −2. With the Fermi level at the valence-band top, the formation energy came out at 2.12 eV at a charge of +1 and 2.64 eV at −1. Counted from the valence-band top, the runs put the level (0/−2) at 0.64 eV.", "The remaining notes are on the crystal's structure and ground state.", "At its size, the gap in r²SCAN is typically 20 to 40% too narrow, by our tests, and can be under half the real one."], "on_the_method": {"known_error": "This sort of defect wasn't checked systematically, but donors' levels deeper than 0.1 eV were 0.4 eV from measured ones on average, and anion vacancies' 0.6 eV; formation energies were 0.5 eV off for Schottky and Frenkel pairs, nearly all in halides, and a like calculation of neutral oxygen vacancies was 0.8 eV off."}}, "run_times": {"this_property": ["Our DFT code, HSE06 single point with band energies (26 atoms, 32 k-points, bands at 6 k-points): 5.5 min on 32 vCPUs (AMD EPYC).", "Our DFT code, HSE06 single point (26 atoms, 32 k-points): 3.2 min on 32 vCPUs (AMD EPYC).", "Our DFT code, r²SCAN single point with band energies (26 atoms, 40 k-points, bands at 4 k-points): 34 s on 4 vCPUs (AMD EPYC).", "Our DFT code, r²SCAN DFPT Γ-point phonons, permittivity and Born charges with their ground state (26 atoms, 60 k-points, 144-point k-mesh for the density and further k-points of its own for the field's response): 17 s on one H100 GPU.", "pydefect, finite-size charge corrections, 25 runs: 2 to 4 s each on 4 vCPUs (AMD EPYC), summing to 71 s.", "Its runs, timed or not, include those on the perfect crystal, and any on an element, but not those behind its hull of competing phases."]}}